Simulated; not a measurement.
{"formula": "BaCaPa2O7", "space_group": "I-4m2", "property": "spin–orbit splittings at the band edges", "method": {"name": "r²SCAN with spin–orbit coupling", "program": "dft", "known_error": "In our tests on 11 semiconductors with no atom heavier than tellurium, r²SCAN's split-off energies were typically 5% under the measured ones (in Carrier and Wei, arXiv:cond-mat/0403409), while its gaps are usually too narrow, and its spin splittings have had only one test against measurement (Sakano et al., arXiv:1205.3005)."}, "notes": ["The bands, and so the gap, were made self-consistent with spin–orbit coupling, with no atom moved.", "Coordinates of k are in the reciprocal axes of the conventional cell.", "The remaining notes are on the crystal's structure and ground state.", "Few compounds of Pa have been made, so a missing competing phase is likelier than usual.", "Where empty 5f levels set the gap, that in r²SCAN can be far narrower than a hybrid functional's, and we haven't tested it against measurement.", "With spin–orbit coupling a gap in r²SCAN is usually too narrow, so it needn't be nearer the real one than the gap without."], "values": {"r²SCAN_gap_without_the_coupling_eV": 3.56, "r²SCAN_gap_with_the_coupling_eV": 3.09, "valence_top_at": "near k = (0.04, 0.04, 0.98)", "conduction_bottom_at": "near k = (0.5, 0.33, 0)", "valence_spin_splitting_meV": 57, "valence_spin_splitting_coefficient_α_eV_Å": 0.33, "conduction_spin_splitting_meV": 110}, "structure": {"cell": {"a": 4.378, "c": 20.247}, "sites": [["Ba", "2a", 0, 0, 0], ["Ca", "2c", 0, 0.5, 0.25], ["Pa", "4e", 0, 0, 0.3897], ["O", "2b", 0, 0, 0.5], ["O", "4e", 0, 0, 0.2894], ["O", "4f", 0, 0.5, 0.1107], ["O", "4f", 0, 0.5, 0.5898]], "relaxed_in": "r²SCAN", "starting_structure": "a calculated one from the Alexandria database"}, "ground_state": {"method": "r²SCAN", "program": "dft", "energy_above_hull_meV_per_atom": 98, "magnetic_order": "none"}, "notes_on_the_results": {"notes": ["Without the coupling, neither edge is a threefold level that lies clear of the other bands, so no split-off energy is given.", "Spins at the valence edge: the band's two branches lie 57 meV apart. The edge lies 0.085 Å⁻¹ from the zone-boundary point k = (0, 0, 1), where time reversal makes them meet, and 10 meV higher than the band there. Near that point they part by 2αk, with a linear coefficient α of 0.33 eV Å across [0 0 1] and next to nothing along it. The two branches carry next to no spin. What they have is about 8% of a full spin, and its share on one axis, 50%, doesn't count.", "Spins at the conduction edge: the next level's spin isn't opposed to the edge's. The edge and the nearest level with an opposed spin lie 110 meV apart. The edge is a valley away from the k-points at which time reversal makes them meet, so it has no linear coefficient. Of such points the band comes nearest to the edge at the zone-boundary point k = (0.5, 0.5, 0), 34 meV higher, near which its branches part by 2αk, with α of 0.30 eV Å along [1 −1 0], 0.26 along [1 1 0], and 0.10 at right angles to both."]}, "run_times": {"this_property": ["r²SCAN+SOC single point with band energies (11 atoms, 64 k-points, with a search for the band edges over many further k-points): 29 s on 16 vCPUs (Intel Xeon)."]}}